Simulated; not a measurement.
{"formula": "CuAl2O4", "space_group": "Cm", "property": "relaxed structure and formation energy", "method": {"name": "r²SCAN", "program": "dft", "known_error": "On oxides and halides in our tests, it missed measured formation enthalpies by 0.07 eV per atom and volumes by 1% on average. Its competing phases and elements may have used any of our builds. Put on one zero, their energies agreed within 0.13 meV per atom in nine of ten, but about one magnetic run in fifty ended in another state."}, "notes": ["A learned potential took the relaxation's first steps, and DFT finished it. No distortion of lower symmetry was looked for, except any that an order of spins or orbitals brings, so the crystal may be unstable against one.", "The hull is built from a list of measured and predicted phases of these elements, in the same method. Most of those were relaxed by a learned potential and then loosely by DFT, which in a few left the potential's cell as it was.", "In our tests the cohesive energies of 22 transition metals missed by 0.4 eV per atom on average, and a compound carries its elements' errors in proportion.", "The states at the Fermi level are averaged over about 0.1 eV.", "A label such as Cu1 counts that element's sites, in the structure's order.", "The formation energy is relative to fcc Cu, fcc Al and O₂ molecules.", "Without a U, r²SCAN can turn an insulating oxide or halide with moments into a metal.", "r²SCAN can give a metal moments that are too large, or that the real one lacks, and can choose the wrong order."], "caution": "Some of these results are doubtful; see the notes after them.", "values": {"formation_energy_eV_per_atom": -2.515, "energy_above_hull_meV_per_atom": 68, "cohesive_energy_eV_per_atom": 5.72, "band_gap_eV": 0.0, "states_at_fermi_level_per_eV_per_atom": 0.18, "unenhanced_sommerfeld_coefficient_mJ_per_K2_per_mol_of_atoms": 0.42, "density_g_per_cm3": 4.59, "volume_Å3_per_atom": 9.37, "magnetic_order": "ferromagnetic", "kind_of_order_is_decided_in_this_method": false, "net_moment_μB_per_formula_unit": 1.0, "dimensions_of_bonding": 3, "is_polar": true, "nearest_neighbours_Å": {"Al–O": 1.8, "Cu–O": 1.89}, "neighbours": {"Cu1": "4 O (1 at 1.94, 2 at 1.99 and 1 at 2.04 Å) [CuO₄ tetrahedron, angles 106 to 118°]", "Cu2, Cu5 and Cu6": "4 O at 1.89 to 1.98 Å [CuO₄ tetrahedron, angles 106 to 119°]", "Cu3 and Cu4": "6 O at 1.96 to 2.09 Å [CuO₆ octahedron, angles 82 to 98°]", "Al1, Al3, Al5, Al6, Al7, Al8 and Al9": "6 O at 1.87 to 2.03 Å [AlO₆ octahedron, angles 80 to 99°]", "Al2 and Al4": "4 O at 1.80 to 1.86 Å [AlO₄ tetrahedron, angles 106 to 112°]", "O1, O2, O7, O8, O10, O11, O14 and O16": "3 Al at 1.82 to 1.94 Å and 1 Cu at 1.94 to 2.09 Å", "O3, O5, O15 and O18": "3 Al at 1.80 to 1.98 Å and 1 Cu at 1.89 to 2.08 Å", "O4, O12, O13 and O17": "2 Al at 1.87 to 1.88 Å and 2 Cu at 1.91 to 1.97 Å", "O6 and O9": "4 Al at 1.82 to 2.03 Å"}, "shortest_distances_of_other_pairs_Å": {"Al–Al": 2.79, "Cu–Al": 2.8, "Cu–Cu": 3.3}, "lowest_mixture_of_other_formulas": [{"formula": "Al2O3", "space_group": "R-3c", "share_of_atoms": 0.714, "formation_energy_eV_per_atom": -3.308, "structure_is_from": "the Materials Project"}, {"formula": "CuO", "space_group": "C2/c", "share_of_atoms": 0.286, "formation_energy_eV_per_atom": -0.771, "structure_is_from": "the Materials Project"}], "energy_above_that_mixture_meV_per_atom": 68}, "measured": ["Measured on CuAl2O4 (spinel, Fd-3m): density 4.625 g/cm³ (X-ray density).", "Measured on CuAl2O4 (Fd-3m): density 4532 kg/m³ (293 K).", "Measured on CuAl2O4 (spinel, Fd-3m): density 4.6 g/cm³ (X-ray density).", "Measured on CuAl2O4 (Fd-3m): formation enthalpy -1824 kJ/mol (powder, DSC of the reaction with CO).", "Measured on CuAl2O4 (Fd-3m): formation enthalpy -1823 kJ/mol, or -2.6984 eV/atom (298 K).", "Measured on CuAl2O4 (Fd-3m): formation enthalpy -1823 kJ/mol (298 K).", "Measured on Al2CuO4 (Fd-3m): volume 9.33 Å³/atom (diffraction).", "Measured on Al2CuO4 (Fd-3m): volume 9.40 Å³/atom (diffraction)."], "structure": {"cell": {"a": 9.804, "b": 5.725, "c": 14.032, "beta": 91.02}, "sites": [["Cu", "2a", 0, 0, 0], ["Cu", "2a", 0.0028, 0, 0.2468], ["Cu", "2a", 0.0116, 0, 0.6228], ["Cu", "2a", 0.3395, 0, 0.2873], ["Cu", "2a", 0.3493, 0, 0.9203], ["Cu", "2a", 0.678, 0, 0.5845], ["Al", "2a", 0.1729, 0, 0.4582], ["Al", "2a", 0.3472, 0, 0.6677], ["Al", "2a", 0.5019, 0, 0.1228], ["Al", "2a", 0.6736, 0, 0.3374], ["Al", "2a", 0.6752, 0, 0.9593], ["Al", "2a", 0.8468, 0, 0.7947], ["Al", "4b", 0.0996, 0.2519, 0.7926], ["Al", "4b", 0.2521, 0.2476, 0.125], ["Al", "4b", 0.427, 0.2542, 0.4582], ["O", "2a", 0.0068, 0, 0.388], ["O", "2a", 0.0183, 0, 0.8557], ["O", "2a", 0.1785, 0, 0.7161], ["O", "2a", 0.1836, 0, 0.1976], ["O", "2a", 0.3302, 0, 0.0544], ["O", "2a", 0.3443, 0, 0.5349], ["O", "2a", 0.5019, 0, 0.3847], ["O", "2a", 0.5317, 0, 0.8676], ["O", "2a", 0.6715, 0, 0.2076], ["O", "2a", 0.6815, 0, 0.7245], ["O", "2a", 0.8186, 0, 0.0525], ["O", "2a", 0.8574, 0, 0.5316], ["O", "4b", 0.0869, 0.2268, 0.5327], ["O", "4b", 0.0957, 0.285, 0.0471], ["O", "4b", 0.2562, 0.283, 0.8745], ["O", "4b", 0.2602, 0.2408, 0.3841], ["O", "4b", 0.4145, 0.2259, 0.1971], ["O", "4b", 0.4317, 0.2555, 0.7152]], "relaxed_in": "r²SCAN", "before_relaxation": {"source": "a calculated one from the Alexandria database", "space_group": "P3m1", "cell": {"a": 5.748, "c": 14.203}, "sites": [["Cu", "1a", 0, 0, 0], ["Cu", "1a", 0, 0, 0.2474], ["Cu", "1a", 0, 0, 0.6217], ["Cu", "1b", "1/3", "2/3", 0.2867], ["Cu", "1b", "1/3", "2/3", 0.917], ["Cu", "1c", "2/3", "1/3", 0.5845], ["Al", "1b", "1/3", "2/3", 0.6667], ["Al", "1c", "2/3", "1/3", 0.3369], ["Al", "1c", "2/3", "1/3", 0.9587], ["Al", "3d", 0.1642, 0.8358, 0.4573], ["Al", "3d", 0.499, 0.501, 0.1237], ["Al", "3d", 0.8322, 0.1678, 0.7919], ["O", "1a", 0, 0, 0.3869], ["O", "1a", 0, 0, 0.8532], ["O", "1b", "1/3", "2/3", 0.0551], ["O", "1b", "1/3", "2/3", 0.534], ["O", "1c", "2/3", "1/3", 0.2076], ["O", "1c", "2/3", "1/3", 0.7233], ["O", "3d", 0.1645, 0.8355, 0.7147], ["O", "3d", 0.1802, 0.8198, 0.1965], ["O", "3d", 0.4943, 0.5057, 0.3839], ["O", "3d", 0.5202, 0.4798, 0.8712], ["O", "3d", 0.8121, 0.1879, 0.0485], ["O", "3d", 0.8473, 0.1527, 0.5304]]}}, "notes_on_the_results": {"notes": ["The crystal's relaxation began in space group P3m1 with 42 atoms in the primitive cell, and didn't keep that symmetry.", "Through their 4 O, Cu1 and Cu5 each share corners with 12 Al. Through their 4 O, Cu2 and Cu6 each share corners with 3 Cu (Cu–O–Cu 117 to 119°) and 9 Al. Through their 6 O, Cu3 and Cu4 each share edges with 6 Al, and corners with 3 Cu (Cu–O–Cu 117 to 119°) and 3 Al. Through its 4 to 6 O, each Al shares edges with 0 to 2 Cu and 0 to 6 Al, and corners with 3 to 6 Cu and 0 to 9 Al (Al–O–Al 123 to 126°).", "Another structure of this formula, one from the Materials Project in space group P3m1, is level with the crystal, and has nearly the same volume.", "Another structure of this formula, one from the Materials Project in space group Fd-3m, lies 7 meV per atom above the crystal.", "The magnetic order is undecided, since the lowest states are too close to rank with confidence.", "The starting structure's symmetry leaves electrons in a partly filled degenerate level, so strains that split it were tried too, and led to this state.", "Any gap is under 0.05 eV. Its Fermi level lies about 0.9 eV below a gap of about 2.4 eV, with 6 holes between them for every 42 atoms."]}, "run_times": {"relaxation_and_ground_state": ["The learned potential PET-MAD, first guess at the structure, which DFT may not use (42 atoms): 16 s on 4 vCPUs (AMD EPYC).", "r²SCAN single point, 71 runs: from 8 s (42 atoms, 72 k-points, light settings) to 4.0 min (84 atoms, 144 k-points, spin-polarised) on 16 vCPUs (AMD EPYC), summing to 50 min.", "r²SCAN relaxation, 3 runs (spin-polarised): from 59 s (42 atoms, 144 k-points, 6 steps) to 8.1 min (42 atoms, 96 k-points, 22 steps) on 16 vCPUs (AMD EPYC), summing to 12 min.", "r²SCAN single point with band energies, 2 runs (42 atoms, 243 k-points, spin-polarised): 2.4 min (bands at 5 k-points) and 4.5 min (bands at 164 k-points) on 16 vCPUs (AMD EPYC).", "Together these used 18 vCPU-hours."]}}